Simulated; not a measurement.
{"formula": "Ba2La4CuPtO10", "space_group": "Cmmm", "property": "refractive index and optical absorption", "method": {"name": "r²SCAN by independent particles, moved to HSE06's gap, without excitons, local fields, phonons or spin–orbit coupling", "program": "dft", "known_error": "We have no test on magnets, and in our tests on 54 other crystals with direct gaps over 1.2 eV, it missed the refractive index measured below the gap by 3% on average."}, "notes": ["Spin–orbit coupling, which is left out, narrows the band gap by an estimated 0.09 eV, and may move the onsets by as much.", "The onsets share the error of HSE06's gap. In our tests on nine magnetic oxides of copper, HSE06's gap was always wider than the measured one, by 1.4 eV on average.", "Coordinates of k are in the reciprocal axes of the conventional cell.", "The remaining notes are on the crystal's structure and ground state.", "r²SCAN binds monovalent Cu in oxides too weakly against divalent Cu and the metal, by about 0.1 eV for each Cu atom in our test against measurement. So it makes Cu₂O unstable against CuO and Cu, though the real one is stable.", "r²SCAN can choose the wrong magnetic order, or give one to a crystal that really has none."], "caution": "Some of these results are doubtful; see the notes after them.", "values": {"refractive_index_at_long_wavelengths": 2.11, "electronic_permittivity": 4.45, "refractive_index_at_589_nm": 2.16, "refractive_index_at_589_nm_by_polarisation": {"along a": 2.16, "along b": 2.14, "along c": 2.18}, "birefringence_at_long_wavelengths": 0.028, "birefringence_at_589_nm": 0.034, "abbe_number": 30, "onset_of_direct_absorption_at_1_per_μm_eV": 3.38, "onset_above_band_gap_eV": 0.04, "onset_of_direct_absorption_at_10_per_μm_eV": 5.04, "direct_absorption_at_589_nm_per_μm": 0, "efficiency_of_an_ideal_solar_cell_0.5_μm_thick_by_direct_absorption_percent": 1.6}, "structure": {"cell": {"a": 9.699, "b": 9.761, "c": 5.899}, "sites": [["Ba", "4e", 0.25, 0.25, 0], ["La", "4h", 0.1725, 0, 0.5], ["La", "4j", 0, 0.3229, 0.5], ["Cu", "2a", 0, 0, 0], ["Pt", "2b", 0.5, 0, 0], ["O", "4f", 0.25, 0.25, 0.5], ["O", "8n", 0, 0.1374, 0.2391], ["O", "8o", 0.3561, 0, 0.2441]], "relaxed_in": "r²SCAN", "starting_structure": "a calculated one from the Materials Project"}, "ground_state": {"method": "r²SCAN", "program": "dft", "energy_above_hull_meV_per_atom": 1, "magnetic_order": "ferromagnetic", "kind_of_order_is_decided_in_this_method": false}, "notes_on_the_results": {"notes": ["Every transition is moved up by 1.74 eV, which makes the least direct gap 3.36 eV, as in HSE06. The band gap in HSE06 is 3.33 eV, and without phonons nothing is absorbed between the two.", "The transition across r²SCAN's least direct gap, at a point near k = (0, 0.67, 0.5), is weak: its Kane energy 2|p|²/m is 0.07 eV, as a mean over polarisations (0.00 along a, 0.00 along b and 0.22 along c). No transition at that point up to 3.0 eV higher has a mean Kane energy of 1 eV.", "Some polarisation reaches 1 per μm at 3.36 eV, and at 3.66 eV all of them do, a spread of 0.30 eV. By axis, it is first reached at 3.64 eV along a, 3.44 eV along b and 3.36 eV along c.", "Up to 10 eV, the mean ε₂, smoothed, has peaks of 0.42 at 3.7 eV and 4.5 at 6.8 eV.", "The shift exceeds the gap that it corrects, so the strength of the absorption near the edge is uncertain. Where that absorption is strong, the index is uncertain too, even at long wavelengths. In a magnet one shift for all transitions is crude, and those within an ion's own shell, which colour many such crystals, are missing. If p, d or f levels of Pt form a band edge, spin–orbit coupling mixes them, which can brighten a weak or forbidden transition, though not one that parity forbids, and can shrink the spread between polarisations. r²SCAN misplaces the f levels of La, so the transitions from or to them are unreliable.", "The remaining notes are on the crystal's structure and ground state.", "The magnetic order is undecided, since the lowest states are too close to rank with confidence.", "The gap depends on the order: in r²SCAN and on the same k-points, another state, with opposed spins and no net moment, has a gap that is 0.05 eV wider.", "Without a U, the gap in r²SCAN of a compound with moments on an open d shell can be several times too narrow."]}, "run_times": {"this_property": ["HSE06 single point with band energies (18 atoms, 36 k-points, bands at 6 k-points, spin-polarised): 81 s on 16 vCPUs (AMD EPYC).", "r²SCAN single point with independent-particle optics, 2 runs (18 atoms, 128 k-points, spin-polarised): 43 s (1 k-point for the optics, 90 empty bands) and 11 min (121 empty bands) on 16 vCPUs (AMD EPYC).", "Together these used 3.5 vCPU-hours."]}}